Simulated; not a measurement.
{"formula": "Ni3OF5", "space_group": "P1", "property": "effective masses", "method": {"name": "r²SCAN+U without spin–orbit coupling or phonons, as the bare bands' conductivity masses, averaged over each edge's carriers at 300 K", "program": "The DFT code and BoltzTraP2 26.3.1"}, "notes": ["A carrier's mass is the harmonic mean over directions.", "The distance to the next band is the least at one k-point, among the states within 0.1 eV of the edge.", "The moments are held in their order, which a real crystal may have lost at 300 K. Another order, even of nearly the same energy, can halve or double a heavy mass.", "Values are capped at 50 mₑ. A heavier mass is only rough, and the interpolation's noise can make it far too light.", "These masses can depend strongly on the U, and with the same U two codes differed by a quarter in one of our tests. Real carriers in such a crystal may hop as small polarons, which are left out.", "The remaining notes are on the crystal's structure and ground state.", "In our tests on five chlorides and bromides, the gap in r²SCAN with a U was up to 1.5 eV too narrow. We have tested no fluoride, whose gap may be several eV too narrow.", "r²SCAN+U can choose the wrong magnetic order, or give one to a crystal that really has none."], "caution": "Some of these results are doubtful; see the notes after them.", "values": {"electron_mass_mₑ": "over 50", "electron_masses_by_direction_mₑ": {"at 12° from [1−1−1]": "over 50", "at 6° from [110]": "over 50", "at 20° from [1−11]": "over 50"}, "electron_density_of_states_mass_mₑ": 26, "effective_density_of_conduction_states_at_300_K_per_cm3": 3.4e+21, "distance_to_the_next_conduction_band_of_its_spin_eV": 0.06, "hole_mass_mₑ": 10, "hole_masses_by_direction_mₑ": {"at 14° from [1−1−1]": 5.2, "at 4° from [11−1]": 9.7, "at 18° from [1−11]": "over 50"}, "hole_density_of_states_mass_mₑ": 8.5, "effective_density_of_valence_states_at_300_K_per_cm3": 6.3e+20, "distance_to_the_next_valence_band_of_its_spin_eV": 0.16}, "structure": {"cell": {"a": 5.561, "b": 5.573, "c": 7.249, "alpha": 72.24, "beta": 72.31, "gamma": 72.37}, "sites": [["Ni", "1a", 0, 0, 0], ["Ni", "1a", 0.0048, 0.0119, 0.4965], ["Ni", "1a", 0.3264, 0.3349, 0.1734], ["Ni", "1a", 0.3452, 0.3446, 0.6704], ["Ni", "1a", 0.6666, 0.6651, 0.8293], ["Ni", "1a", 0.682, 0.6534, 0.3425], ["O", "1a", 0.5744, 0.5659, 0.632], ["O", "1a", 0.9771, 0.3611, 0.3356], ["F", "1a", 0.0366, 0.645, 0.6671], ["F", "1a", 0.1086, 0.1101, 0.7012], ["F", "1a", 0.2333, 0.2324, 0.9676], ["F", "1a", 0.3038, 0.6976, 0.0006], ["F", "1a", 0.3767, 0.962, 0.3349], ["F", "1a", 0.4391, 0.4324, 0.3701], ["F", "1a", 0.6423, 0.0336, 0.67], ["F", "1a", 0.6952, 0.3025, 0.0046], ["F", "1a", 0.768, 0.7634, 0.037], ["F", "1a", 0.906, 0.8984, 0.2985]], "relaxed_in": "r²SCAN+U (U = 2.4 eV on Ni)", "starting_structure": "a calculated one from the Alexandria database"}, "ground_state": {"method": "r²SCAN+U", "program": "dft", "energy_above_hull_meV_per_atom": 68, "magnetic_order": "antiferromagnetic"}, "notes_on_the_results": {"notes": ["Electrons: 200 mₑ at 12° from [1−1−1], 650 at 6° from [110] and 720 at 20° from [1−11], with a harmonic mean of 380. Their density-of-states mass, with all bands and valleys, is 26.3 mₑ. At the edge's own wavevector, the next band of its spin lies 0.10 eV higher. Among the states within 0.1 eV of the edge, that vertical distance falls to about 0.06 eV.", "Holes: 5.18 mₑ at 14° from [1−1−1], 9.69 at 4° from [11−1] and 1200 at 18° from [1−11], with a harmonic mean of 10.1. Their density-of-states mass, with all bands and valleys, is 8.53 mₑ. At the edge's own wavevector, the next band of its spin lies 0.23 eV lower. Among the states within 0.1 eV of the edge, that vertical distance falls to about 0.16 eV.", "The gap of these bands, 1.38 eV, is well under HSE06's, 2.91, but HSE06 can overstate the gaps of such compounds, so either may be the nearer.", "The magnetic cell is twice as large as the crystal's primitive cell. That folds the bands, so the next band can be the same one, brought from another wavevector."], "on_the_method": {"known_error": "We have no test on magnets or on bands as narrow as its electrons' and holes', whose masses depend strongly on the functional and the U, and whose real carriers often hop as small polarons."}}, "run_times": {"this_property": ["r²SCAN+U single point with band energies, 6 runs (36 atoms, 112 k-points, spin-polarised): from 2.4 min (bands at 175 k-points) to 10 min (bands at 160 k-points) on 16 vCPUs, summing to 30 min.", "BoltzTraP2, band interpolation and Boltzmann transport (36 atoms, 10 bands, 229 irreducible k-points): 4 s on 4 vCPUs (AMD EPYC).", "Together these used 7.9 vCPU-hours."]}}